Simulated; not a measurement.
{"formula": "RbNa2In3Br6", "space_group": "C2/m", "property": "spin–orbit splittings at the band edges", "method": {"name": "r²SCAN with spin–orbit coupling", "program": "dft", "known_error": "In our tests on 11 semiconductors with no atom heavier than tellurium, r²SCAN's split-off energies were typically 5% under the measured ones (in Carrier and Wei, arXiv:cond-mat/0403409), while its gaps are usually too narrow, and its spin splittings have had only one test against measurement (Sakano et al., arXiv:1205.3005)."}, "notes": ["The bands, and so the gap, were made self-consistent with spin–orbit coupling, with no atom moved.", "The crystal has an inversion, which with time reversal keeps every level twofold, so no band's spins are split.", "Coordinates of k are in the reciprocal axes of the conventional cell.", "The remaining notes are on the crystal's structure and ground state.", "The gap of a halide in r²SCAN+rVV10 is typically 25 to 35% too narrow, by our tests."], "structure": {"cell": {"a": 19.851, "b": 4.458, "c": 9.126, "beta": 102.05}, "sites": [["Rb", "2a", 0, 0, 0], ["Na", "4i", 0.3236, 0, 0.6566], ["In", "2c", 0, 0, 0.5], ["In", "4i", 0.3365, 0, 0.1752], ["Br", "4i", 0.1749, 0, 0.5751], ["Br", "4i", 0.1839, 0, 0.1192], ["Br", "4i", 0.47, 0, 0.7291]], "relaxed_in": "r²SCAN+rVV10", "starting_structure": "a calculated one from the Alexandria database"}, "values": {"r²SCAN_gap_without_the_coupling_eV": 2.76, "r²SCAN_gap_with_the_coupling_eV": 2.73, "valence_top_at": "zone-boundary point k = (1, 0, −0.5)", "conduction_bottom_at": "zone-boundary point k = (1, 0, −0.5)", "valence_spin_splitting_meV": 0, "valence_spin_splitting_coefficient_α_eV_Å": 0, "conduction_spin_splitting_meV": 0, "conduction_spin_splitting_coefficient_α_eV_Å": 0}, "ground_state": {"method": "r²SCAN+rVV10", "program": "dft", "energy_above_hull_meV_per_atom": 61, "magnetic_order": "none"}, "notes_on_the_results": {"notes": ["Without the coupling, neither edge is a threefold level that lies clear of the other bands, so no split-off energy is given."]}, "run_times": {"this_property": ["r²SCAN single point, 2 runs (12 atoms): 10 s (24 k-points) and 34 s (108 k-points) on 4 vCPUs (Intel Xeon).", "r²SCAN single point with band energies (12 atoms, 24 k-points, bands at 80 k-points): 10 s on 16 vCPUs (Intel Xeon).", "r²SCAN single point with band energies, 2 runs (12 atoms, 24 k-points): 22 s (bands at 37 k-points) and 22 s (bands at 17 k-points) on 4 vCPUs (Intel Xeon).", "r²SCAN+SOC single point with band energies (12 atoms, 24 k-points, with a search for the band edges over many further k-points): 20 s on 16 vCPUs (Intel Xeon).", "Together these used 14 vCPU-minutes."]}}